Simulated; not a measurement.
{"material": "amorphous SiO₂/largely crystalline HfO₂ with an oxide layer of 50% Ta and 50% W, at 3.6×10¹⁴ cations/cm²", "family": "thinner and thicker dipole layers between amorphous silica and largely crystalline hafnia", "design": {"dopant": "W", "codopant": "Ta", "share": 50, "cations": 4}, "added_cations_1e14_per_cm2": {"Ta": 1.81, "W": 1.81}, "method": "Learned potentials made this structure. NEP89 quenched the two films, and PET-MAD relaxed them, and then, with every mass set to 25 u, melted the middle of the stack at 5000 K, held it at 3200 K for 4.5 ps, cooled it to 1400 K in 9 ps and then to 100 K, and relaxed it. r²SCAN at 500 eV (PAW, Γ point, dipole correction) then relaxed it for up to 12 steps, towards 0.12 eV/Å. Atoms tagged 0 stayed where the potentials put them, and those tagged 2 moved as one body. The undoped stacks' and crystalline oxides' values were calculated beforehand in the DFT code, with the same PAW files. A threshold shift is the vacuum step of a blank, which is the same stack with a layer of HfO₂, less this stack's. The blank's layer has as many cations as this one. What HSE06 adds to the blank is taken from a blank with eight. No cell was tested for whether bonds still join the silica to the hafnia.", "check_against_measurements": "At this dose the method failed its check. With La, Al and Y, mean shifts from the blank were 0.165 V off, where predicting no shift gives 0.166, though the three came out in the measured order. From the stack with no layer, which wasn't the check's zero, they were 0.05 V off. The measured values were interpolated or scaled from other doses, and the other elements and quantities are unchecked at this one. Measured with Ta alone, in other stacks: about +0.1 V from a cap of unknown dose (Sato et al., VLSI Symposium 2008). No measured shift was compared for W.", "limits": "There is no silicon channel, gate metal or fixed charge, and the layer was put at the interface by hand. The potentials have no explicit long-range electrostatics. PET-MAD's energies favour large dipoles more than r²SCAN's do, so it probably exaggerates differences between layers. The slab's free faces can set its gap. The melt's height is fixed by an assumed volume for each oxide, which the added thickness mostly repeats.", "note": "This is one small glass. Its step scatters from glass to glass by 0.6 to 1.2 V, depending on the layer, so only the mean of many is a prediction. A state's shares are as the DFT code divides it among the atoms, and another division would give other shares.", "zero_of_the_shifts": "The blank only adds HfO₂ to HfO₂, which should shift nothing, yet its vacuum step lies 0.21 ± 0.05 V from that of the stack with no layer, for an unknown cause. So the zero of these shifts is unsure by about that much, and those from the blank were mostly more negative than the measured ones. This layer's mean shift is negative from the blank and positive from the stack with no layer, so the calculation doesn't show which way it moves a threshold.", "threshold_shift_of_all_cells_V": {"mean": -0.165, "standard_error": 0.078, "cells": 126, "mean_from_the_stack_with_no_layer": 0.047}, "r2SCAN": {"vacuum_step_hafnia_less_silica_eV": -1.505, "slab_gap_eV": 3.109, "highest_filled_state_shares": {"O": 0.95, "Si": 0.0, "Hf": 0.05, "Ta": 0.0, "W": 0.0}, "lowest_empty_state_shares": {"O": 0.39, "Si": 0.01, "Hf": 0.06, "Ta": 0.0, "W": 0.54}, "threshold_shift_V": -0.866, "largest_force_left_eV_per_angstrom": 0.099, "dopants": {"Ta": {"effective_coordination_number": 4.64, "oxygen_bond_angstrom": 1.926, "share_of_its_oxygens_on_Si": 0.1, "share_of_its_oxygens_on_Hf": 0.9}, "W": {"effective_coordination_number": 5.17, "oxygen_bond_angstrom": 1.869, "share_of_its_oxygens_on_Si": 0.18, "share_of_its_oxygens_on_Hf": 0.82}}, "Si_O_Si_bridges": 44, "oxygens_on_one_Si": 8, "O_O_bonds": 0}, "structure_from_the_learned_potentials": {"cell_angstrom": [10.5, 10.5, 29.0], "elements": "O O Si O Si Si Si O O O O Si O O O O O O O Si O Si O Si O Si Si O O Si O Si O O O O O Si O O Si O Si Si O O Si O O O O Si Si O O O Si O Si O O O O O O O O Si O Si Si O O O O O Hf O O Hf Hf Hf O O Hf O O O O O Hf O O Hf Hf Hf Hf O O O O O Hf O Hf O O O Hf O O O O O O O Hf Hf Hf Hf Hf O Hf Hf O O O O O O Hf O O Hf O O O Hf O O Hf O O O O Ta O O O W O Ta O O O W O O O", "tags": "101011100100100101101010100100100100001110111010000001001110011101100010112121111111211222211212121111211221211222221111112121111111211112211111111111111111111", "positions_angstrom": [[3.344, 1.484, 10.164], [4.858, 1.587, 7.71], [5.063, 6.967, 9.528], [4.294, 5.002, 6.788], [10.267, 2.522, 12.188], [2.868, 2.316, 11.505], [1.642, 9.268, 14.41], [9.667, 4.363, 6.193], [8.791, 8.791, 8.336], [1.319, 2.072, 11.965], [9.619, 6.216, 7.856], [8.195, 3.984, 6.813], [4.522, 6.179, 10.805], [8.882, 0.385, 5.241], [7.023, 5.058, 6.457], [9.928, 3.411, 10.83], [2.601, 3.229, 5.977], [3.798, 1.883, 12.775], [7.561, 2.537, 10.55], [2.325, 1.642, 6.077], [1.122, 5.964, 14.41], [7.65, 1.052, 6.087], [2.827, 10.393, 14.219], [9.894, 7.629, 8.592], [5.483, 8.824, 12.22], [5.708, 5.776, 7.045], [1.197, 8.036, 6.316], [10.062, 6.432, 12.441], [0.794, 8.129, 7.914], [0.125, 5.529, 6.762], [5.971, 8.285, 9.808], [8.999, 10.402, 8.342], [2.305, 1.253, 7.681], [1.352, 8.33, 13.105], [0.942, 1.291, 5.335], [7.701, 0.554, 7.639], [5.988, 5.991, 8.633], [3.509, 1.893, 8.587], [7.123, 10.399, 11.097], [8.91, 5.427, 14.935], [3.663, 5.273, 11.844], [0.524, 9.231, 5.464], [6.7, 8.831, 11.116], [4.005, 0.99, 14.105], [9.962, 3.184, 13.653], [8.339, 3.732, 8.41], [1.093, 6.715, 12.999], [3.242, 3.494, 8.597], [4.696, 9.592, 7.153], [5.389, 7.23, 6.383], [7.774, 2.646, 6.034], [4.857, 0.524, 6.452], [4.173, 8.086, 7.061], [8.286, 5.334, 10.631], [3.883, 7.493, 8.555], [3.593, 0.827, 5.468], [8.518, 3.801, 10.055], [2.054, 8.225, 15.573], [9.053, 6.677, 11.205], [1.544, 5.079, 7.422], [6.196, 0.616, 5.554], [9.201, 1.266, 12.198], [3.144, 3.871, 11.23], [10.081, 7.316, 10.133], [0.556, 6.672, 5.696], [9.229, 0.549, 9.775], [4.668, 4.881, 13.058], [10.387, 0.167, 5.821], [2.803, 8.039, 6.2], [2.924, 4.26, 7.192], [8.217, 1.075, 10.924], [10.269, 0.291, 7.432], [4.977, 2.783, 20.523], [8.405, 0.956, 20.895], [6.042, 4.497, 21.935], [9.574, 7.818, 15.829], [1.767, 6.244, 22.912], [4.959, 6.25, 20.478], [3.027, 4.726, 19.225], [1.272, 6.22, 19.32], [6.281, 5.57, 17.651], [3.401, 8.309, 17.017], [1.894, 9.756, 17.551], [8.467, 7.859, 20.896], [9.452, 0.995, 22.69], [10.283, 4.068, 16.475], [9.826, 6.214, 18.262], [6.04, 0.997, 21.942], [8.238, 2.745, 23.036], [3.097, 7.995, 22.873], [6.93, 6.25, 21.317], [6.15, 5.635, 15.595], [0.521, 4.387, 19.604], [1.767, 9.741, 22.915], [4.047, 7.998, 21.038], [6.931, 2.746, 21.317], [9.017, 4.216, 18.856], [8.236, 6.239, 23.032], [9.856, 2.371, 18.574], [2.436, 6.348, 21.055], [9.253, 9.839, 17.731], [3.394, 1.237, 19.025], [9.454, 4.495, 22.677], [4.632, 8.143, 15.062], [1.418, 2.573, 19.192], [3.093, 0.993, 22.863], [0.016, 2.737, 21.973], [7.487, 2.862, 19.414], [6.93, 9.747, 21.32], [8.534, 4.546, 20.92], [2.939, 8.019, 19.119], [8.236, 9.741, 23.043], [0.015, 6.243, 21.976], [0.014, 9.741, 21.985], [6.04, 7.997, 21.944], [0.727, 4.49, 23.75], [4.037, 4.499, 21.047], [4.073, 1.02, 21.019], [9.19, 10.042, 15.768], [8.625, 7.955, 18.785], [0.113, 6.028, 16.052], [6.519, 1.137, 17.778], [9.452, 7.995, 22.685], [5.266, 4.075, 14.721], [3.095, 4.497, 22.862], [0.263, 8.159, 19.446], [4.478, 9.932, 16.979], [2.553, 9.717, 21.027], [7.102, 3.31, 14.597], [7.361, 6.121, 19.316], [7.769, 6.97, 15.305], [4.97, 9.747, 20.493], [0.727, 0.995, 23.759], [4.651, 1.312, 17.404], [7.962, 7.868, 11.451], [1.814, 6.032, 17.348], [8.886, 1.536, 15.879], [1.766, 2.742, 22.91], [0.726, 7.99, 23.757], [7.473, 9.6, 19.393], [8.252, 1.001, 18.76], [3.364, 4.682, 15.472], [0.785, 0.739, 19.73], [2.477, 2.742, 21.014], [0.314, 10.125, 14.728], [8.909, 3.374, 15.274], [2.299, 3.083, 17.39], [6.768, 7.311, 13.647], [4.968, 3.828, 17.415], [5.841, 8.862, 14.048], [4.349, 6.381, 17.45], [1.503, 9.589, 19.302], [5.421, 0.196, 13.996], [7.407, 9.257, 15.049], [4.309, 2.027, 15.357], [3.263, 4.654, 17.246], [2.313, 6.119, 12.128], [7.815, 4.316, 17.198], [7.274, 7.385, 17.231]]}, "structure_after_r2SCAN": {"cell_angstrom": [10.5, 10.5, 29.0], "elements": "O O Si O Si Si Si O O O O Si O O O O O O O Si O Si O Si O Si Si O O Si O Si O O O O O Si O O Si O Si Si O O Si O O O O Si Si O O O Si O Si O O O O O O O O Si O Si Si O O O O O Hf O O Hf Hf Hf O O Hf O O O O O Hf O O Hf Hf Hf Hf O O O O O Hf O Hf O O O Hf O O O O O O O Hf Hf Hf Hf Hf O Hf Hf O O O O O O Hf O O Hf O O O Hf O O Hf O O O O Ta O O O W O Ta O O O W O O O", "tags": "101011100100100101101010100100100100001110111010000001001110011101100010112121111111211222211212121111211221211222221111112121111111211112211111111111111111111", "positions_angstrom": [[3.341, 1.483, 10.17], [4.858, 1.587, 7.71], [5.048, 6.949, 9.543], [4.294, 5.002, 6.788], [10.261, 2.497, 12.189], [2.874, 2.293, 11.53], [1.64, 9.227, 14.489], [9.667, 4.363, 6.193], [8.791, 8.791, 8.336], [1.32, 2.067, 11.991], [9.619, 6.216, 7.856], [8.195, 3.984, 6.813], [4.48, 6.157, 10.813], [8.882, 0.385, 5.241], [7.023, 5.058, 6.457], [9.927, 3.387, 10.833], [2.601, 3.229, 5.977], [3.788, 1.837, 12.81], [7.562, 2.522, 10.558], [2.325, 1.642, 6.077], [1.035, 5.952, 14.498], [7.65, 1.052, 6.087], [2.805, 10.366, 14.274], [9.894, 7.629, 8.592], [5.499, 8.805, 12.286], [5.708, 5.776, 7.045], [1.197, 8.036, 6.316], [10.061, 6.41, 12.453], [0.794, 8.129, 7.914], [0.125, 5.529, 6.762], [5.947, 8.26, 9.862], [8.999, 10.402, 8.342], [2.305, 1.253, 7.681], [1.331, 8.3, 13.183], [0.942, 1.291, 5.335], [7.701, 0.554, 7.639], [5.988, 5.991, 8.633], [3.509, 1.893, 8.587], [7.129, 10.373, 11.114], [8.82, 5.372, 15.039], [3.653, 5.258, 11.89], [0.524, 9.231, 5.464], [6.692, 8.808, 11.162], [3.983, 0.961, 14.158], [9.922, 3.151, 13.657], [8.339, 3.732, 8.41], [1.065, 6.686, 13.074], [3.242, 3.494, 8.597], [4.696, 9.592, 7.153], [5.389, 7.23, 6.383], [7.774, 2.646, 6.034], [4.857, 0.524, 6.452], [4.173, 8.086, 7.061], [8.296, 5.316, 10.637], [3.883, 7.493, 8.555], [3.593, 0.827, 5.468], [8.518, 3.786, 10.058], [2.081, 8.178, 15.637], [9.053, 6.663, 11.216], [1.544, 5.079, 7.422], [6.196, 0.616, 5.554], [9.211, 1.234, 12.192], [3.16, 3.849, 11.274], [10.065, 7.315, 10.137], [0.556, 6.672, 5.696], [9.227, 0.545, 9.774], [4.659, 4.879, 13.112], [10.387, 0.167, 5.821], [2.803, 8.039, 6.2], [2.924, 4.26, 7.192], [8.214, 1.055, 10.928], [10.269, 0.291, 7.432], [4.841, 2.7, 20.664], [8.264, 0.876, 21.034], [5.899, 4.413, 22.07], [9.508, 7.754, 15.986], [1.625, 6.16, 23.047], [4.825, 6.167, 20.62], [2.917, 4.647, 19.338], [1.167, 6.122, 19.434], [6.204, 5.502, 17.77], [3.339, 8.267, 17.139], [1.784, 9.633, 17.662], [8.328, 7.779, 21.031], [9.31, 0.911, 22.825], [10.237, 3.973, 16.49], [9.73, 6.119, 18.391], [5.898, 0.913, 22.078], [8.096, 2.661, 23.172], [2.954, 7.911, 23.008], [6.787, 6.166, 21.452], [6.071, 5.585, 15.705], [0.409, 4.296, 19.744], [1.625, 9.657, 23.051], [3.913, 7.914, 21.18], [6.788, 2.662, 21.452], [8.896, 4.141, 19.014], [8.094, 6.155, 23.167], [9.742, 2.302, 18.687], [2.302, 6.254, 21.188], [9.158, 9.786, 17.876], [3.291, 1.17, 19.134], [9.312, 4.411, 22.812], [4.647, 8.146, 15.157], [1.314, 2.493, 19.297], [2.95, 0.909, 22.998], [-0.127, 2.653, 22.109], [7.37, 2.781, 19.557], [6.788, 9.663, 21.455], [8.391, 4.475, 21.063], [2.834, 7.941, 19.249], [8.093, 9.657, 23.178], [-0.128, 6.159, 22.111], [-0.128, 9.657, 22.12], [5.897, 7.913, 22.079], [0.585, 4.406, 23.885], [3.896, 4.418, 21.182], [3.932, 0.936, 21.152], [9.183, 9.957, 15.902], [8.518, 7.879, 18.916], [0.033, 5.945, 16.147], [6.412, 1.092, 17.896], [9.31, 7.911, 22.821], [5.22, 4.046, 14.779], [2.952, 4.413, 22.997], [0.14, 8.069, 19.595], [4.386, 9.9, 17.108], [2.416, 9.632, 21.161], [7.053, 3.276, 14.682], [7.242, 6.046, 19.451], [7.696, 6.91, 15.424], [4.836, 9.663, 20.628], [0.584, 0.911, 23.894], [4.553, 1.285, 17.506], [7.949, 7.836, 11.489], [1.719, 5.944, 17.45], [8.857, 1.468, 15.92], [1.624, 2.658, 23.045], [0.583, 7.906, 23.892], [7.353, 9.522, 19.529], [8.135, 0.921, 18.898], [3.322, 4.605, 15.574], [0.682, 0.651, 19.832], [2.337, 2.652, 21.14], [0.306, 10.053, 14.861], [8.889, 3.283, 15.29], [2.211, 3.028, 17.491], [6.783, 7.295, 13.731], [4.881, 3.764, 17.574], [5.85, 8.853, 14.124], [4.262, 6.314, 17.564], [1.387, 9.489, 19.42], [5.408, 0.179, 14.063], [7.392, 9.245, 15.154], [4.264, 1.987, 15.425], [3.188, 4.594, 17.351], [2.3, 6.077, 12.226], [7.742, 4.271, 17.342], [7.198, 7.317, 17.36]]}, "run_times": ["melt and quench of 2 cells with the learned potential PET-MAD, 64 runs (159 atoms): 2,509 to 5,052 s each on 4 vCPUs (AMD EPYC, Intel Xeon).", "r²SCAN relaxation, 128 runs (159 atoms): 104 to 680 s each on 16 vCPUs (AMD EPYC, Intel Xeon).", "HSE06 single point, 4 runs (159 atoms): 399 to 726 s each on 16 vCPUs (AMD EPYC)."]}